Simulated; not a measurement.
{"formula": "La4CuAu3", "space_group": "Pmm2", "property": "plasma frequency and Fermi velocity", "method": {"name": "r²SCAN", "program": "The DFT code and BoltzTraP2 26.3.1", "known_error": "In our tests on 28 metals, its plasma frequencies missed the measured ones by 13% in the median and were mostly too high, most of all in the magnets Fe and FeSn, at 1.7 and 2.6 times the measured."}, "notes": ["BoltzTraP2 interpolated the bands from 1080 irreducible k-points. The sums over the Fermi surface are at 300 K, without spin–orbit coupling. The plasma frequency is Drude's, unscreened. All electrons are taken to have one mean free path λ, which isn't calculated. Correlations that make electrons heavier are left out."], "values": {"plasma_frequency_eV": 3.67, "rms_fermi_velocity_1e5_m_per_s": 4.76, "resistivity_times_mean_free_path_1e-16_ohm_m2": 18.2, "lowest_plasma_frequency_eV": 3.35, "highest_plasma_frequency_eV": 3.94, "resistivity_times_mean_free_path_along_best_axis_1e-16_ohm_m2": 15.7, "resistivity_times_mean_free_path_along_worst_axis_1e-16_ohm_m2": 22.2}, "structure": {"cell": {"a": 3.985, "b": 4.759, "c": 11.465}, "sites": [["La", "1a", 0, 0, 0], ["La", "1b", 0, 0.5, 0.2752], ["La", "1c", 0.5, 0, 0.5076], ["La", "1d", 0.5, 0.5, 0.7728], ["Cu", "1a", 0, 0, 0.7162], ["Au", "1b", 0, 0.5, 0.5611], ["Au", "1c", 0.5, 0, 0.2261], ["Au", "1d", 0.5, 0.5, 0.0521]], "relaxed_in": "r²SCAN", "starting_structure": "a calculated one from the Alexandria database"}, "ground_state": {"method": "r²SCAN", "program": "dft", "energy_above_hull_meV_per_atom": 11, "magnetic_order": "none"}, "notes_on_the_results": {"notes": ["The plasma frequency is 3.94 eV along a, 3.70 along b and 3.35 along c, with a root mean square of 3.67. On their own k-mesh, these sums have 0.62 states per eV and atom at the Fermi level.", "The resistivity times λ is 15.7 × 10⁻¹⁶ Ω m² along a, 17.9 along b and 22.2 along c, with a harmonic mean of 18.2."]}, "run_times": {"this_property": ["r²SCAN single point with band energies (8 atoms, 210 k-points, bands at 72 k-points): 44 s on 4 vCPUs (AMD EPYC).", "r²SCAN single point with band energies, 6 runs (8 atoms, 210 k-points): from 20 s (bands at 180 k-points) to 58 s (bands at 1,080 k-points) on 16 vCPUs (AMD EPYC), summing to 3.6 min.", "BoltzTraP2, band interpolation and Boltzmann transport, 4 runs (8 atoms, 8 bands): from 4 s (72 irreducible k-points) to 9 s (1,080 irreducible k-points) on 4 vCPUs (AMD EPYC), summing to 22 s.", "Together these used 63 vCPU-minutes."]}}